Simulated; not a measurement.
{"formula": "YBiTeO6", "space_group": "P-31c", "property": "refractive index and optical absorption", "method": {"name": "r²SCAN with spin–orbit coupling, by independent particles, with the shift that would give HSE06's gap without the coupling, and without excitons, local fields or phonons", "program": "dft", "known_error": "In our tests it missed 15 measured gaps of compounds of Tl, Pb or Bi by 0.4 eV on average, mostly too low, and eight refractive indices were 4% too high."}, "notes": ["Each transition is smeared by 0.1 eV, which limits how well an onset is placed.", "The remaining notes are on the crystal's structure and ground state.", "With spin–orbit coupling a gap in r²SCAN is usually too narrow, so it needn't be nearer the real one than the gap without."], "values": {"refractive_index_at_long_wavelengths": 2.13, "electronic_permittivity": 4.56, "refractive_index_at_589_nm": 2.22, "refractive_index_at_589_nm_by_polarisation": {"across c": 2.24, "along c": 2.18}, "birefringence_at_long_wavelengths": 0.069, "birefringence_at_589_nm": 0.066, "abbe_number": 16, "onset_of_direct_absorption_at_1_per_μm_eV": 3.19, "onset_above_band_gap_eV": 0.11, "onset_of_direct_absorption_at_10_per_μm_eV": 3.74, "direct_absorption_at_589_nm_per_μm": 0, "efficiency_of_an_ideal_solar_cell_0.5_μm_thick_by_direct_absorption_percent": 2.8}, "structure": {"cell": {"a": 5.591, "c": 9.497}, "sites": [["Y", "2c", "1/3", "2/3", 0.25], ["Bi", "2b", 0, 0, 0], ["Te", "2d", "2/3", "1/3", 0.25], ["O", "12i", 0.0435, 0.3811, 0.6365]], "relaxed_in": "r²SCAN", "starting_structure": "a calculated one from the Alexandria database"}, "ground_state": {"method": "r²SCAN", "program": "dft", "energy_above_hull_meV_per_atom": 94, "magnetic_order": "none"}, "notes_on_the_results": {"notes": ["Every transition is moved up by 0.79 eV, which without the coupling would make the least direct gap 3.46 eV, as in HSE06. The coupling narrows r²SCAN's least direct gap by 0.38 eV, to 2.29 eV, which the shift makes 3.08 eV. It narrows r²SCAN's band gap by 0.38 eV, and the same change turns the 3.46 eV in HSE06 into 3.08 eV.", "Some polarisation reaches 1 per μm at 3.10 eV, and at 3.42 eV all of them do, a spread of 0.32 eV. By axis, it is first reached at 3.42 eV across c and 3.10 eV along c.", "Up to 10 eV, the mean ε₂, smoothed by 0.1 eV, has 5 peaks, of which the lowest in energy and the most prominent are 2.8 at 4.0 eV, 3.3 at 4.7 eV, 4.4 at 6.6 eV and 4.4 at 8.5 eV.", "Sunlight (AM1.5G) offers 1.4 mA/cm² above the band gap of 3.08 eV, of which a film 500 nm thick on a mirror, with no reflection at its front, absorbs 1.1. With only the radiative loss of a perfect absorber with that gap, a film's efficiency would be 2.8%.", "Without the coupling, by the same functional and shift, absorption would reach 1 per μm at 3.63 eV, which is 0.17 eV above its band gap of 3.46 eV; the spread between polarisations would be 0.53 eV; the index at 589 nm would be 2.15; the Abbe number would be 22.2; a film's efficiency would be 0.9%.", "The remaining notes are on the crystal's structure and ground state.", "Without spin–orbit coupling, a wide gap in r²SCAN of an oxide of Bi is typically within about 10% of the measured edge of absorption."]}, "run_times": {"this_property": ["r²SCAN single point (18 atoms, 48 k-points): 10 s on 4 vCPUs (AMD EPYC).", "HSE06 single point with band energies (18 atoms, 48 k-points, bands at 1 k-point): 52 s on 16 vCPUs (Intel Xeon).", "r²SCAN+SOC single point with band energies (18 atoms, 48 k-points, with a search for the band edges over many further k-points): 11 s on 16 vCPUs (AMD EPYC).", "r²SCAN+SOC single point with independent-particle optics (18 atoms, 75 k-points, 4,800-point k-mesh for the optics, 130 empty bands): 36 min on 32 vCPUs (AMD EPYC).", "r²SCAN single point with independent-particle optics (18 atoms, 75 k-points, 4,800-point k-mesh for the optics, 65 empty bands): 3.0 min on 16 vCPUs (AMD EPYC).", "r²SCAN single point with independent-particle optics (18 atoms, 75 k-points, 65 empty bands, k·p interpolation between the k-points): 12 min on 4 vCPUs (AMD EPYC).", "Together these used 21 vCPU-hours."]}}